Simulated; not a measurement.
{"formula": "ScAl", "space_group": "Pm-3m", "property": "surface energy and work function", "of": {"face": "(1 0 0)", "terminations": ["Al, with Sc at 1.68 Å beneath it as cut", "Sc, with Al at 1.68 Å beneath it as cut"]}, "method": {"name": "r²SCAN on a slab", "program": "dft", "known_error": "In our r²SCAN tests, work functions were 0.2 eV too low on average and up to 0.7 (37 faces of 16 crystals), and five elements' mean surface energies within 21% of measurement; compounds' are untested."}, "notes": ["The surface stress is rough: in our test on one face of a metal, it went from 0.8 to 1.9 N/m with the mesh and the thickness.", "The cut breaks 35.2 Sc–Al (2.92 Å) and 8.8 Sc–Sc (3.37 Å) bonds per nm², for the two new faces together.", "The slab's two sides differ, so its energy and stress are their means, and any pair of numbers is in the order of the terminations.", "The slab is bare and stoichiometric. A learned potential (PET-OMat) chose its cut and starting positions, from which r²SCAN relaxed it, with its middle held. A reconstruction may have been missed, and no other thickness was tried.", "The remaining notes are on the crystal's structure and ground state.", "A real form can lie above another if it is made at high pressure or temperature. DFT can also misrank two forms, as r²SCAN puts rutile above anatase, and hcp Co above bcc."], "caution": "The crystal's structure or ground state is in some doubt; see the notes after the results.", "structure": {"cell": {"a": 3.37}, "sites": [["Sc", "1a", 0, 0, 0], ["Al", "1b", 0.5, 0.5, 0.5]], "relaxed_in": "r²SCAN", "starting_structure": "a calculated one from the Materials Project", "slab": {"atoms": 10, "thickness_A": 16.9, "surface_cell": {"a": 3.37, "b": 3.37, "gamma": 90.0}}}, "values": {"mean_surface_energy_J_per_m2": 1.61, "work_function_eV": [3.85, 3.38], "mean_tensile_surface_stress_averaged_over_directions_N_per_m": 1.4, "outer_atoms_move_out_from_slab_middle_A": [{"Al": -0.11}, {"Sc": -0.02}]}, "ground_state": {"method": "r²SCAN", "program": "dft", "energy_above_hull_meV_per_atom": 6, "magnetic_order": "none"}, "notes_on_the_results": {"notes": ["The remaining notes are on the crystal's structure and ground state.", "The crystal lies 6 meV per atom above another structure of this formula, one from OQMD in space group Pbam."]}, "run_times": {"this_property": ["The learned potential PET-OMat, first guess at the structure, which DFT may not use (2 atoms): 10 s on 4 vCPUs (AMD EPYC).", "The learned potential PET-OMat, screening and relaxations of candidate slabs, 3 runs (at most 112 atoms): from 18 s (1 face) to 63 s (7 faces) on 16 vCPUs (Intel Xeon), summing to 1.8 min.", "r²SCAN relaxation in a fixed cell, 2 runs (cell with vacuum): 23 s (10 atoms, 121 k-points, 4 steps) and 3.8 min (28 atoms, 49 k-points, 8 steps) on 4 vCPUs.", "r²SCAN single point, 4 runs: from 6 s (2 atoms, 5,780 k-points) to 2.7 min (28 atoms, 100 k-points, cell with vacuum) on 4 vCPUs, summing to 3.5 min.", "r²SCAN relaxation in a fixed cell, 2 runs (cell with vacuum, 5 steps): 10 s (16 atoms, 64 k-points) and 29 s (32 atoms, 40 k-points) on 16 vCPUs (AMD EPYC).", "r²SCAN single point, 2 runs (cell with vacuum): 15 s (16 atoms, 144 k-points) and 74 s (32 atoms, 84 k-points) on 16 vCPUs (Intel Xeon).", "r²SCAN single point, 2 runs: 24 s (2 atoms, 4,896 k-points) and 52 s (4 atoms, 2,856 k-points) on 4 vCPUs (Intel Xeon).", "Together these used 99 vCPU-minutes.", "These runs were for 4 cuts of its faces together."]}}